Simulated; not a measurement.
{"material": "RhBi₂ on Si(111)", "family": "metallic compounds on silicon and germanium", "design": {"semiconductor": "Si", "face": "(111)", "contact": "RhBi2"}, "name": "RhBi₂ on Si(111)", "semiconductor": "Si", "semiconductor_face": "(111)", "contact": "RhBi2", "contact_structure": "relaxed from COD 1540264", "contact_space_group": "P2_1/c", "spin": "none, so any magnetic order is left out", "terminating_element": null, "segregated_element": null, "method": "Periodic cells of alternating semiconductor and contact, each with two interfaces and its own orientation of the contact, which takes the strain. The learned potential PET-MAD chose each cell's endings and arrangement. Our DFT code then relaxed all but the semiconductor's middle in r²SCAN (PAW, 480 eV). A barrier joins r²SCAN's Fermi level to the bulk's HSE06 band edges through the electrostatic potential in that middle, with spin–orbit coupling in the valence edge. It and the interface energy are means of the cell's two interfaces. The interface energy is against the bulk semiconductor and the strained contact, whose strain energy is the learned potential's, at the chemical potentials given, which are in the middle of any range that is left free, and against the pure element for any added atoms. That with no reservoir has each cell at the potentials that favour it least, of those that the two crystals allow. A relaxation has settled once its forces are under 0.12 eV/Å and the next step promises under 0.03 eV, or once they are under 0.35 eV/Å and two steps have gained under 0.03 eV.", "check_against_measurements": {"summary": "This method failed its comparison with measurements on such contacts. Against published barriers of 12 compound contacts on Si and Ge, half of them sputtered nitrides and most with one reading, it was 0.30 eV off (root mean square). The difference between two contacts was 0.36 eV off, which is worse than the 0.26 eV of predicting none, and had the right sign in only 7 of 18 pairs that differ by 0.2 eV or more. Three of the nitrides, including the worst miss, had an amorphous layer at the interface, which the calculation lacks, but it fails without them too. SiGe and interface energies are unchecked. So these values are this method's, and aren't known to be a real contact's.", "properties": {}}, "notes": ["every interface is clean and at 0 K; the search lets the outer 3 to 4 Å of each crystal mix, which for a reactive metal can take up most or all of the contact, as that may be only 11 Å thick", "the search is short and can miss the lowest arrangement, and the barriers have no image lowering or band bending", "the k-mesh is shifted to leave out the zone's centre, so states at a band's very edge aren't sampled; a negative barrier means that the Fermi level lies in the band, and its size is rough", "VASP supplied the band edges' small steps from the k-mesh to the true extrema, and the spin–orbit shift"], "caution": "Some of these results are doubtful; see the notes after them.", "electron_barrier_eV": 0.55, "hole_barrier_eV": 0.57, "hse06_band_gap_eV": 1.12, "interface_energy_J_per_m2": -0.03, "interface_energy_with_no_reservoir_J_per_m2": 0.27, "values_are": "means over the cells", "cells_without_a_result": 0, "barrier_standard_error_eV": 0.14, "barrier_standard_error_is": "from the difference between a cell's two interfaces", "chemical_potentials_against_the_elements_eV": {"Si": 0.0, "Rh": -0.33, "Bi": -0.16}, "cells": [{"contact_face": "(10-1)", "contact_strains_percent": [5.7, -2.8], "area_angstrom2": 51.3, "formula": "Bi16Rh14Si64", "electron_barrier_eV": 0.55, "hole_barrier_eV": 0.57, "interface_energy_J_per_m2": -0.03, "rough_electron_barriers_at_the_semiconductors_upper_and_lower_faces_from_the_field_in_its_middle_eV": [0.69, 0.4], "k_mesh": [4, 4, 1], "largest_force_eV_per_angstrom": 0.065, "relaxation_settled": true, "thickest_mixed_layer_angstrom": 1.4, "contact_atoms": 30, "contact_atoms_over_3.6_angstrom_from_the_semiconductors": 14, "structure_from_the_learned_potential": {"lattice_angstrom": [[0.0, 6.662, 0.0], [-7.693, 0.0, 0.0], [-3.957, 0.007, 37.792]], "species": ["Rh", "Rh", "Bi", "Bi", "Bi", "Bi", "Rh", "Rh", "Si", "Si", "Si", "Si", "Rh", "Rh", "Si", "Si", "Si", "Si", "Si", "Si", "Si", "Si", "Si", "Si", "Si", "Si", "Si", "Si", "Si", "Si", "Si", "Si", "Si", "Si", "Si", "Si", "Si", "Si", "Si", "Si", "Si", "Si", "Si", "Si", "Si", "Si", "Si", "Si", "Si", "Si", "Si", "Si", "Si", "Si", "Si", "Si", "Si", "Si", "Si", "Si", "Si", "Si", "Si", "Si", "Si", "Si", "Rh", "Si", "Si", "Si", "Si", "Si", "Si", "Rh", "Si", "Si", "Rh", "Rh", "Bi", "Bi", "Bi", "Bi", "Rh", "Rh", "Bi", "Bi", "Bi", "Bi", "Rh", "Rh", "Bi", "Bi", "Bi", "Bi"], "cartesian_positions_angstrom": [[-3.957, 6.379, -15.912], [-7.57, 6.386, -15.959], [-3.875, 3.972, -14.688], [-7.649, 3.96, -14.732], [-1.904, 0.566, -14.255], [-5.778, 0.574, -14.116], [-1.913, 2.987, -12.935], [-5.771, 2.974, -12.879], [-1.912, 5.821, -11.899], [-0.018, 2.084, -11.846], [-3.82, 2.085, -11.859], [-5.762, 5.847, -11.792], [-7.688, 4.489, -11.559], [-3.837, 4.489, -11.568], [-0.01, 0.069, -10.608], [-3.809, 0.072, -10.617], [-1.916, 3.532, -10.571], [-5.758, 3.532, -10.551], [-7.696, 6.666, -8.258], [-3.835, 6.667, -8.264], [-1.918, 3.309, -8.241], [-5.763, 3.302, -8.228], [-3.841, 4.436, -7.469], [-7.687, 4.433, -7.469], [-5.765, 1.086, -7.458], [-1.92, 1.099, -7.453], [-5.77, 1.11, -5.104], [0.0, 4.442, -5.104], [-1.923, 1.11, -5.104], [-3.846, 4.442, -5.104], [-3.846, 2.221, -4.318], [-5.77, 5.552, -4.318], [0.0, 2.221, -4.318], [-1.923, 5.552, -4.318], [-3.846, 2.221, -1.963], [-5.77, 5.552, -1.963], [0.0, 2.221, -1.963], [-1.923, 5.552, -1.963], [-1.923, 3.331, -1.178], [-3.846, 6.662, -1.178], [-5.77, 3.331, -1.178], [0.0, 6.662, -1.178], [-1.923, 3.331, 1.178], [-3.846, 6.662, 1.178], [-5.77, 3.331, 1.178], [0.0, 6.662, 1.178], [0.0, 4.442, 1.963], [-1.923, 1.11, 1.963], [-3.846, 4.442, 1.963], [-5.77, 1.11, 1.963], [0.0, 4.442, 4.318], [-1.923, 1.11, 4.318], [-3.846, 4.442, 4.318], [-5.77, 1.11, 4.318], [-5.77, 5.552, 5.104], [0.0, 2.221, 5.104], [-1.923, 5.552, 5.104], [-3.846, 2.221, 5.104], [-5.75, 5.558, 7.452], [-3.905, 2.196, 7.484], [-1.918, 5.579, 7.471], [-0.026, 2.203, 7.464], [-1.968, 3.327, 8.132], [-5.822, 3.334, 8.281], [-3.834, 6.647, 8.335], [-7.654, -0.018, 8.304], [-7.296, 1.935, 10.702], [-1.872, 3.145, 10.445], [-5.899, 4.154, 10.5], [-7.407, 6.145, 10.63], [-3.646, 6.598, 10.715], [-3.774, 4.14, 11.544], [-1.663, 1.085, 11.756], [-1.719, 5.41, 11.717], [-5.515, 0.839, 11.863], [-0.124, 3.741, 12.169], [-5.635, 3.12, 12.746], [-2.204, 3.002, 13.081], [-5.783, 5.68, 13.967], [-2.031, 5.503, 14.475], [-4.029, 2.132, 14.832], [-7.701, 2.165, 14.703], [-4.134, 6.396, 15.994], [-7.57, 6.404, 15.887], [-4.008, 3.99, 17.274], [-7.718, 4.018, 17.134], [-1.977, 0.628, 17.56], [-5.893, 0.647, 17.819], [-1.928, 3.063, 18.826], [-5.961, 3.072, 18.982], [-2.0, 5.473, 20.051], [-5.891, 5.473, 20.263], [-0.157, 2.117, 20.66], [-3.893, 2.144, 20.548]]}, "structure_relaxed_in_r2scan": {"lattice_angstrom": [[0.0, 6.662, 0.0], [-7.693, 0.0, 0.0], [-3.898, 0.115, 37.688]], "species": ["Rh", "Rh", "Bi", "Bi", "Bi", "Bi", "Rh", "Rh", "Si", "Si", "Si", "Si", "Rh", "Rh", "Si", "Si", "Si", "Si", "Si", "Si", "Si", "Si", "Si", "Si", "Si", "Si", "Si", "Si", "Si", "Si", "Si", "Si", "Si", "Si", "Si", "Si", "Si", "Si", "Si", "Si", "Si", "Si", "Si", "Si", "Si", "Si", "Si", "Si", "Si", "Si", "Si", "Si", "Si", "Si", "Si", "Si", "Si", "Si", "Si", "Si", "Si", "Si", "Si", "Si", "Si", "Si", "Rh", "Si", "Si", "Si", "Si", "Si", "Si", "Rh", "Si", "Si", "Rh", "Rh", "Bi", "Bi", "Bi", "Bi", "Rh", "Rh", "Bi", "Bi", "Bi", "Bi", "Rh", "Rh", "Bi", "Bi", "Bi", "Bi"], "cartesian_positions_angstrom": [[-3.889, 6.404, -15.887], [-7.648, 6.41, -15.905], [-3.863, 4.027, -14.623], [-7.672, 4.028, -14.63], [-1.919, 0.611, -14.225], [-5.772, 0.6, -14.154], [-1.921, 2.966, -12.895], [-5.768, 2.952, -12.873], [-1.921, 5.836, -11.876], [-0.009, 2.065, -11.804], [-3.834, 2.064, -11.807], [-5.77, 5.85, -11.806], [-7.691, 4.481, -11.581], [-3.845, 4.482, -11.585], [-0.018, 0.046, -10.595], [-3.83, 0.046, -10.597], [-1.924, 3.544, -10.558], [-5.768, 3.534, -10.554], [-7.695, 6.659, -8.25], [-3.842, 6.658, -8.251], [-1.922, 3.294, -8.234], [-5.768, 3.294, -8.231], [-3.844, 4.426, -7.47], [-7.693, 4.426, -7.47], [-5.768, 1.079, -7.457], [-1.923, 1.081, -7.452], [-5.77, 1.11, -5.104], [0.0, 4.442, -5.104], [-1.923, 1.11, -5.104], [-3.846, 4.442, -5.104], [-3.846, 2.221, -4.318], [-5.77, 5.552, -4.318], [0.0, 2.221, -4.318], [-1.923, 5.552, -4.318], [-3.846, 2.221, -1.963], [-5.77, 5.552, -1.963], [0.0, 2.221, -1.963], [-1.923, 5.552, -1.963], [-1.923, 3.331, -1.178], [-3.846, 6.662, -1.178], [-5.77, 3.331, -1.178], [0.0, 6.662, -1.178], [-1.923, 3.331, 1.178], [-3.846, 6.662, 1.178], [-5.77, 3.331, 1.178], [0.0, 6.662, 1.178], [0.0, 4.442, 1.963], [-1.923, 1.11, 1.963], [-3.846, 4.442, 1.963], [-5.77, 1.11, 1.963], [0.0, 4.442, 4.318], [-1.923, 1.11, 4.318], [-3.846, 4.442, 4.318], [-5.77, 1.11, 4.318], [-5.77, 5.552, 5.104], [0.0, 2.221, 5.104], [-1.923, 5.552, 5.104], [-3.846, 2.221, 5.104], [-5.745, 5.544, 7.433], [-3.901, 2.195, 7.485], [-1.921, 5.558, 7.466], [-0.009, 2.19, 7.482], [-1.963, 3.304, 8.162], [-5.808, 3.339, 8.289], [-3.837, 6.643, 8.324], [-7.655, -0.052, 8.266], [-7.241, 2.079, 10.809], [-1.764, 3.286, 10.485], [-5.892, 4.226, 10.507], [-7.371, 6.246, 10.592], [-3.626, 6.719, 10.698], [-3.776, 4.353, 11.571], [-1.565, 1.181, 11.734], [-1.7, 5.529, 11.714], [-5.486, 0.94, 11.93], [-0.03, 3.934, 12.201], [-5.557, 3.253, 12.803], [-2.177, 3.116, 12.982], [-5.741, 5.775, 14.017], [-1.993, 5.588, 14.458], [-3.944, 2.224, 14.819], [-7.684, 2.276, 14.702], [-4.022, 6.501, 15.97], [-7.592, 6.518, 15.884], [-3.936, 4.11, 17.212], [-7.705, 4.137, 17.174], [-1.941, 0.763, 17.592], [-5.836, 0.77, 17.748], [-1.951, 3.197, 18.821], [-5.84, 3.183, 18.932], [-1.966, 5.599, 20.057], [-5.828, 5.576, 20.171], [-0.084, 2.264, 20.615], [-3.864, 2.272, 20.588]]}}], "notes_on_the_results": {"notes": ["a negative interface energy may mean that the two crystals gain by reacting, or may come from where a free chemical potential was put in its range. The barrier is that of the arrangements found, and another search could give a different one", "the search could add or remove atoms at the chemical potentials given, as if from a reservoir, and the interface energy includes what that gained; had the two crystals been their only source, with pure elements left over, the same cells would give 0.27 J/m², or less if those elements reacted in turn"]}, "run_times": ["structure search with the learned potential PET-MAD, 7 runs (94 to 148 atoms): 490 to 972 s each on 16 vCPUs (AMD EPYC).", "r²SCAN relaxation in our DFT code (94 atoms): 92 s on 16 vCPUs (Intel Xeon).", "r²SCAN single point in our DFT code (94 atoms): 210 s on 16 vCPUs (AMD EPYC)."]}